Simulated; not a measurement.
{"title": "The binding of Cu–H pairs in Al", "host": {"structure": "face-centred cubic", "space_group": "Fm-3m (225)", "sites_in_the_supercell": 108, "its_shortest_side_Å": 12.0}, "method": "Plane-wave PAW DFT in VASP 6.6.1, at 0 K and with no zero-point energy, in one periodic supercell of the ideal crystal. The learned potential PET-MAD proposed starts, and r²SCAN relaxed them. PBEsol and RPBE are single points on those structures, scaled to each one's own volume, and might themselves prefer others. r²SCAN is corrected to a denser k-mesh, on which the other two ran self-consistently. All three share r²SCAN's correction for elastic images. Relaxations were at a fixed lattice, at 420 eV on a 2×2×2 shifted mesh. The pairs' began shaken, and any symmetry that they nearly ended with was then made exact. The guests' values are from final single points at 500 eV, on a 4×4×4 shifted mesh in r²SCAN, with Gaussian smearing of 0.2 eV extrapolated to none. The denser mesh is 6×6×6 shifted, with r²SCAN's density held, so VASP warns of its stress and forces, which aren't used. The potential relaxed 35 placings of the pair, and r²SCAN 5 of those: the nearest few, and the potential's lowest. So a lower form, or a bound one further apart, can have been missed. Of the forms that the potential's lowest led to, 2 lay over 0.12 eV above r²SCAN's lowest at the relaxations' settings, and went no further. Sites are compared without the correction for images, with a replaced atom going to the bulk. No run with a guest had spin.", "definitions": "A binding energy is the total energy of the two lone guests' cells, less that of the pair's cell and the perfect one, so it's positive where they attract. It's corrected for each cell's elastic energy with its periodic images, by point dipoles in an anisotropic continuum, from r²SCAN's stresses and stiffness in all three methods. Each guest is on the site that r²SCAN found lowest for it alone, of those listed as tried, and may shift in a pair. Only the lowest place of each sort is given, and another, such as a second kind of void, can lie within 0.03 eV. The host lacks only the atoms that the guests replace. No further vacancy, antisite or third guest takes part, and nothing precipitates, though any of those may lie far lower. Spins are collinear, with no spin–orbit coupling. A relaxation volume is that by which the free crystal would swell, and a moment is that in the atom's own sphere. A guest's neighbours are the host's atoms up to 0.35 Å beyond its nearest. A lone guest's offset of under 0.1 Å from its site may only be left from a shaken start.", "lab_check": "Pairs of a substitutional and an interstitial guest missed our mark against measurements. For O with Ti, V and Ta in Nb, r²SCAN binds too weakly by 0.19, 0.14 and 0.24 eV (27, 25 and 80%), so its mean error is 37% of their mean binding, where the mark was 30%. The signs and the order are right. Those measurements (Lauf and Altstetter, Acta Metall. 27, 1979) rest on a model of trapping in alloys of a few per cent. No other host, and no interstitial but O, was checked.", "known_errors": "The cell's size is probably the largest error. Going from 108 to 256 atoms moved r²SCAN's binding energy of the closest pair by 0.004 eV (2%) for Al–Al in Cu and 0.005 (10%) for Cu–Cu in Al, but by 0.08 (48%) for Ti–O in Al, whose greatest fell by 0.06 (60%). So one of under about 0.1 eV may be the cell's, even where the methods agree. Relaxing at the coarser settings can leave 0.02 eV, which is 20% of a weak binding of 0.1 eV. In five cases, denser meshes moved r²SCAN's by up to 0.024 eV (at most 14% of a case's largest), and the other two methods', with the shared correction, by up to 0.04 (at most 42%). In two, a higher cutoff with harder datasets moved them by up to 0.008 eV (5%). Those tests moved a lone guest's relaxation volume by up to 1.3 Å³ (20%). A harder search with the same potential, from another seed, found no lower pair in 6 of 6 cases. All these tests were in Al or Cu, but for one of the self-consistent mesh in Mo. Halving the smearing moves a binding energy by 0.005 eV on average (5% of a weak one), and by up to 0.025. No second code has repeated these values.", "host's_volume_per_atom_Å³": {"r²SCAN": 15.85, "PBEsol": 16.19, "RPBE": 16.76}, "lone_guests_in_r²SCAN": {"Cu": {"site": "in place of Al", "neighbours_Å": "12 Al at 2.78", "off_its_site_Å": 0.0, "Bader_charge": -0.82, "relaxation_volume_Å³": -6.3, "principal_elastic_dipoles_eV": [-3.7, -3.7, -3.7]}, "H": {"site": "between the sites", "other_sites_tried_eV_above_it": {"off-centre in a vacancy of Al": 0.38}, "neighbours_Å": "4 Al at 1.85", "Bader_charge": -1.17, "relaxation_volume_Å³": 4.2, "principal_elastic_dipoles_eV": [2.4, 2.4, 2.4]}}, "pairs": [{"distance_Å": 1.8, "binding_energy_eV": {"r²SCAN": 0.07, "PBEsol": 0.07, "RPBE": 0.04}, "of_which_the_corrections_eV": {"for_images": -0.006, "r²SCAN's_to_the_densest_mesh": 0.019}, "r²SCAN": {"shared_neighbours": 0, "change_in_relaxation_volume_Å³": 0.5, "host's_largest_move_Å": 0.07, "Cu": {"neighbours_Å": "3 Al at 2.59, 6 Al at 2.80", "off_its_site_Å": 0.29, "Bader_charge": -0.94}, "H": {"neighbours_Å": "3 Al at 1.88", "Bader_charge": -0.95}}}, {"distance_Å": 3.27, "binding_energy_eV": {"r²SCAN": 0.016, "PBEsol": 0.013, "RPBE": 0.012}, "of_which_the_corrections_eV": {"for_images": -0.006, "r²SCAN's_to_the_densest_mesh": 0.009}, "r²SCAN": {"shared_neighbours": 2, "change_in_relaxation_volume_Å³": 0.0, "host's_largest_move_Å": 0.13, "Cu": {"neighbours_Å": "2 Al at 2.75, 1 Al at 2.76, 2 Al at 2.77, 3 Al at 2.79, 2 Al at 2.80, 2 Al at 2.81", "off_its_site_Å": 0.03, "Bader_charge": -0.84}, "H": {"neighbours_Å": "2 Al at 1.84, 1 Al at 1.85, 1 Al at 1.86", "Bader_charge": -1.17}}}, {"distance_Å": 4.4, "binding_energy_eV": {"r²SCAN": 0.016, "PBEsol": 0.018, "RPBE": 0.012}, "of_which_the_corrections_eV": {"for_images": -0.006, "r²SCAN's_to_the_densest_mesh": 0.011}, "r²SCAN": {"shared_neighbours": 1, "change_in_relaxation_volume_Å³": 0.0, "host's_largest_move_Å": 0.18, "Cu": {"neighbours_Å": "2 Al at 2.72, 2 Al at 2.75, 2 Al at 2.76, 2 Al at 2.78, 2 Al at 2.82, 2 Al at 2.83", "off_its_site_Å": 0.07, "Bader_charge": -0.85}, "H": {"neighbours_Å": "1 Al at 1.84, 2 Al at 1.85, 1 Al at 1.88", "Bader_charge": -1.16}}}], "greatest_binding_energy_of_these_eV": {"r²SCAN": 0.07, "PBEsol": 0.07, "RPBE": 0.04}, "the_methods'_agreement": {"the_closest_form": "attracts in r²SCAN, PBEsol and RPBE", "each_method's_lowest_form": "attracts in r²SCAN, PBEsol and RPBE", "methods_that_prefer_another_form_than_r²SCAN's_by_over_0.02_eV": "none"}, "pairing_constant": {"about": "The number of pairs over the product of the lone guests' numbers, all three counted per host atom, in a dilute solution at equilibrium. It's summed over the listed forms that bind, each by its number of orientations, and has no vibrational or magnetic entropy, so it's good only to an order of magnitude at best. It's less sure where a lone guest rattles on its site, as F does in Cu, whose 24 orientations could as well count as one. The guests may not move fast enough to reach it.", "log10_at_100_°C": {"r²SCAN": 1.9, "PBEsol": 1.9, "RPBE": 1.7}, "log10_at_400_°C": {"r²SCAN": 1.7, "PBEsol": 1.7, "RPBE": 1.6}}, "atoms_near_r²SCAN's_lowest_pair_Å": "Cu 0.00 0.00 0.00; H -1.04 -1.04 1.04; Al -2.21 -0.14 2.21; Al -2.21 -2.21 0.13; Al -0.14 -2.21 2.21; Al 1.83 1.83 0.16; Al 1.83 -0.16 -1.83; Al -0.16 1.83 -1.83; Al 1.81 -0.17 2.13; Al -2.13 1.81 0.17; Al -0.17 1.81 2.13; Al 1.81 -2.13 0.17; Al -2.13 -0.17 -1.81; Al -0.17 -2.13 -1.81; Al -4.15 -0.17 0.17; Al -0.17 -0.17 4.15; Al -0.17 -4.15 0.17", "run_times": ["a reference's energy against its size, by r²SCAN in VASP (1 atoms): 53 s on 32 vCPUs (AMD EPYC).", "a reference's energy against its size, by PBEsol in VASP (1 atoms): 31 s on 32 vCPUs (AMD EPYC).", "a reference's energy against its size, by RPBE in VASP (1 atoms): 35 s on 32 vCPUs (AMD EPYC).", "a relaxation by r²SCAN at the quick settings, in VASP, 11 runs (108 to 109 atoms): 159 to 742 s each on 32 vCPUs (AMD EPYC, Intel Xeon).", "the strained host, for its stiffness, by r²SCAN in VASP, 6 runs (1 atoms): 191 to 357 s each on 32 vCPUs (AMD EPYC).", "tests of the perfect cell for a distortion and a moment, by r²SCAN in VASP (108 atoms): 1,274 s on 32 vCPUs (AMD EPYC).", "a single point by r²SCAN at the final settings, and on a denser mesh with its density held, in VASP, 8 runs (108 to 109 atoms): 901 to 3,397 s each on 32 vCPUs (AMD EPYC, Intel Xeon).", "a search with the learned potential PET-MAD, 6 runs: 30 to 239 s each on 8 vCPUs (AMD EPYC, Intel Xeon).", "a single point by PBEsol at the final settings, in VASP, 6 runs (108 to 109 atoms): 220 to 2,964 s each on 32 vCPUs (AMD EPYC, Intel Xeon).", "a single point by RPBE at the final settings, in VASP, 6 runs (108 to 109 atoms): 311 to 3,655 s each on 32 vCPUs (AMD EPYC, Intel Xeon)."]}